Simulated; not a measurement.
{"formula": "Ca6Ge2O", "space_group": "Fm-3m", "property": "phonon spectrum", "method": {"name": "harmonic phonons by finite displacements in r²SCAN", "program": "Our DFT code for the forces and phonopy 4.13 for the interpolation, with our own scripts for the force constants and sums", "known_error": "In our tests of r²SCAN, 11 of 136 crystals with a measured structure had an imaginary mode, and in 7 crystals whose lowest mode was at 20i to 73i cm⁻¹, VASP's lay within 9 cm⁻¹ of it."}, "notes": ["The force constants are from frozen waves at 3 distinct wavevectors, on a superlattice that is at least 13 Å across.", "The LO–TO splitting is from Born charges and ε∞ found by perturbation theory in our DFT code with r²SCAN.", "The optical frequencies at Γ are without the shift of the longitudinal modes.", "The zone's boundary is listed only where a wave doubles the cell.", "The dispersion's lines are in the reciprocal axes of the conventional cell, and run from Γ up to the wave that doubles the primitive cell. A point with * is interpolated, which is least sure for the lowest branches, and can make a real mode imaginary. At ζ = 0 the longitudinal modes have their shift for that direction.", "A negative frequency is an imaginary one."], "caution": "Some of these results are doubtful; see the notes after them.", "values": {"has_imaginary_modes": true, "most_imaginary_frequency_cm-1": -71, "most_imaginary_at": "Γ", "highest_frequency_cm-1": 382, "optical_frequencies_at_gamma_cm-1": [-71, -71, -71, 100, 100, 100, 105, 105, 105, 115, 115, 115, 181, 181, 204, 204, 204, 255, 255, 255, 332, 359, 359, 359], "highest_longitudinal_frequency_at_gamma_cm-1": 382, "frequencies_at_zone_boundary_cm-1": {"X": [-63, 86, 86, 87, 87, 89, 107, 107, 115, 121, 129, 129, 132, 132, 141, 141, 178, 181, 217, 233, 240, 241, 241, 303, 358, 358, 372], "L": [52, 52, 56, 56, 63, 72, 100, 100, 102, 102, 105, 108, 154, 154, 166, 166, 173, 192, 212, 212, 224, 224, 270, 311, 360, 360, 378]}, "dispersion_cm-1": {"(ζ, 0, 0)": {"ζ = 0": [-71, -71, -71, 0, 0, 0, 100, 100, 105, 105, 105, 115, 115, 115, 144, 181, 181, 204, 204, 204, 255, 255, 261, 332, 359, 359, 382], "ζ = 1/2*": [-69, 41, 41, 57, 57, 88, 98, 98, 98, 107, 107, 115, 124, 124, 153, 181, 184, 184, 200, 219, 249, 249, 253, 318, 359, 359, 379], "ζ = 1": [-63, 86, 86, 87, 87, 89, 107, 107, 115, 121, 129, 129, 132, 132, 141, 141, 178, 181, 217, 233, 240, 241, 241, 303, 358, 358, 372]}, "(ζ, ζ, 0)": {"ζ = 0": [-71, -71, -71, 0, 0, 0, 100, 100, 105, 105, 105, 115, 115, 115, 144, 181, 181, 204, 204, 204, 255, 255, 261, 332, 359, 359, 382], "ζ = 1/2*": [27, 56, 57, 60, 78, 97, 97, 99, 100, 104, 109, 111, 125, 133, 152, 183, 187, 200, 205, 206, 226, 240, 265, 309, 360, 363, 375], "ζ = 1": [-63, 86, 86, 87, 87, 89, 107, 107, 115, 121, 129, 129, 132, 132, 141, 141, 178, 181, 217, 233, 240, 241, 241, 303, 358, 358, 372]}, "(ζ, ζ, ζ)": {"ζ = 0": [-71, -71, -71, 0, 0, 0, 100, 100, 105, 105, 105, 115, 115, 115, 144, 181, 181, 204, 204, 204, 255, 255, 261, 332, 359, 359, 382], "ζ = 1/4*": [-46, -42, -42, 46, 46, 78, 100, 100, 104, 104, 104, 106, 127, 127, 151, 185, 185, 198, 198, 202, 245, 245, 265, 322, 360, 360, 380], "ζ = 1/2": [52, 52, 56, 56, 63, 72, 100, 100, 102, 102, 105, 108, 154, 154, 166, 166, 173, 192, 212, 212, 224, 224, 270, 311, 360, 360, 378]}}, "density_of_states": {"bin_width_cm-1": 20, "percent_of_modes": [0, 1, 4, 6, 14, 16, 6, 5, 4, 7, 7, 6, 3, 3, 0, 3, 0, 4, 7, 0], "percent_imaginary": 3.3}, "mean_frequency_cm-1": null, "zero_point_energy_meV_per_atom": null, "vibrational_entropy_J_per_K_mol_atoms": null, "isochoric_heat_capacity_J_per_K_mol_atoms": null}, "structure": {"cell": {"a": 9.562}, "sites": [["Ca", "24e", 0.2461, 0, 0], ["Ge", "8c", 0.25, 0.25, 0.25], ["O", "4a", 0, 0, 0]], "relaxed_in": "r²SCAN", "starting_structure": "a calculated one from the Materials Project"}, "ground_state": {"method": "r²SCAN", "program": "our DFT code", "energy_above_hull_meV_per_atom": 90, "magnetic_order": "none"}, "notes_on_the_results": {"notes": ["There are imaginary modes at 2 of the 3 wavevectors that were calculated. The lowest calculated mode is 71i cm⁻¹ at Γ. It has 100% of its kinetic energy on Ca. Ca moves furthest. So the crystal would distort at 0 K, unless zero-point motion prevents it. Heat can make such a structure stable, which harmonic phonons can't show.", "The sums over the modes don't count as values, since they need every mode to be real. With every imaginary mode, which is 3.3% of all, taken as a real one of the same size, the sums over the zone give a mean frequency of 169 cm⁻¹, a zero-point energy of 31.3 meV per atom, and at 298 K an entropy of 35.4 and a heat capacity of 23.3 J/(K·mol of atoms). The lowest gap in the spectrum runs from 270 to 298 cm⁻¹.", "The remaining notes are on the crystal's structure and ground state.", "Another structure of this formula, one from Alexandria in space group P2_1/c, lies 25 meV per atom below the crystal.", "At its size, the gap in r²SCAN is typically 20 to 40% too narrow, by our tests, and can be under half the real one."]}, "run_times": {"this_property": ["Our DFT code, r²SCAN single point (9 atoms, 6×6×6 k-mesh): 9 s on 4 vCPUs (AMD EPYC).", "Our DFT code, r²SCAN single point, 11 runs: from 10 s (9 atoms, 6×6×6 k-mesh) to 27 s (18 atoms, 108 k-points) on 16 vCPUs (AMD EPYC), summing to 3.5 min.", "Our DFT code, r²SCAN DFPT permittivity and Born charges with their ground state (9 atoms, 6×6×6 k-mesh, 10×10×10 k-mesh for the density and further k-points of its own for the field's response): 64 s on 16 vCPUs (AMD EPYC).", "phonopy, phonon spectrum and thermal properties from given force constants (9 atoms): 2 s on 4 vCPUs (Intel Xeon).", "phonopy, phonon density of states from given force constants (9 atoms): 2 s on 4 vCPUs (Intel Xeon).", "phonopy, phonon dispersion from given force constants (9 atoms): 2 s on 4 vCPUs (Intel Xeon).", "Together these used 74 vCPU-minutes."]}}